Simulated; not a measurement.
{"formula": "CrGeTe3", "space_group": "R-3", "property": "electric field gradients and quadrupole couplings", "method": {"name": "r²SCAN+rVV10", "program": "dft", "known_error": "In our tests on 74 crystals, none a known magnet or with a U, 83 quadrupole couplings lay typically 10% from the measured ones, but small ones can be far off, and in four salts with nearly degenerate d orbitals Fe's Mössbauer splittings were mostly 1.6 to 3 times too large."}, "notes": ["The gradients are for atoms at rest. Vzz is the tensor's principal value of largest size. A coupling is the size of eQVzz/h, for the isotope's tabulated quadrupole moment Q (Stone, IAEA, INDC(NDS)-0833, 2021).", "Spin–orbit coupling is left out, which can move the gradients at and beside Te. In our tests it moved some heavy elements' by next to nothing, and Bi's in Bi₂Se₃ by over half.", "The gradients are those of the magnetic state, whose order, uneven filling of the orbitals or slight distortion can give a site a gradient or an asymmetry that the structure's symmetry forbids. Where it makes a site's atoms differ, the largest is given. An NQR line leaves out the hyperfine field of that order, which would split it.", "The remaining notes are on the crystal's structure and ground state.", "Without a U, the gap in r²SCAN+rVV10 of a compound with moments on an open d shell can be several times too narrow.", "With spin–orbit coupling a gap in r²SCAN+rVV10 is usually too narrow, so it needn't be nearer the real one than the gap without.", "r²SCAN+rVV10 can choose the wrong magnetic order, or give one to a crystal that really has none."], "structure": {"cell": {"a": 6.875, "c": 20.771}, "sites": [["Cr", "6c", 0, 0, 0.1658], ["Ge", "6c", 0, 0, 0.4427], ["Te", "18f", -0.0029, 0.3671, 0.583]], "relaxed_in": "r²SCAN+rVV10", "starting_structure": "a measured one from the Crystallography Open Database"}, "values": {"sites": {"Cr": {"Vzz_1e21_V_per_m2": -0.163, "asymmetry": 0.0, "Vzz_axis": "along c", "isotope": "53Cr", "quadrupole_coupling_size_MHz": 0.589, "highest_NQR_line_MHz": 0.295}, "Ge": {"Vzz_1e21_V_per_m2": -5.76, "asymmetry": 0.0, "isotope": "73Ge", "quadrupole_coupling_size_MHz": 27.3, "highest_NQR_line_MHz": 4.55}, "Te": {"Vzz_1e21_V_per_m2": 41.4, "asymmetry": 0.27}}}, "ground_state": {"method": "r²SCAN+rVV10", "program": "dft", "energy_above_hull_meV_per_atom": 0, "magnetic_order": "ferromagnetic"}, "notes_on_the_results": {"notes": ["By Löwdin's projections, Cr's d orbitals hold 4.83 electrons, and dxy + dx²−y² − (dxz + dyz)/2 − dz² is +0.01, with z along the axis of Vzz. These counts move charge from anions to cations, so they compare only between sites with like neighbours, and to about 0.03 electron. A positive imbalance makes Vzz more positive, but uneven p orbitals, which aren't counted, often outweigh it."]}, "run_times": {"this_property": ["r²SCAN+rVV10 single point with electric field gradients (10 atoms, 196 k-points, spin-polarised): 25 s on 16 vCPUs (AMD EPYC).", "r²SCAN+rVV10 single point (10 atoms, 196 k-points, spin-polarised): 31 s on 16 vCPUs (AMD EPYC).", "Together these used 15 vCPU-minutes."]}}